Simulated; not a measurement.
{"formula": "BaAg2SiSeS3", "space_group": "Cm", "property": "band gap under pressure", "method": {"name": "r²SCAN, from cells of slightly less and more volume with the shape and atoms relaxed, at 0 K", "program": "dft", "known_error": "In our tests of r²SCAN on nine mostly stiff crystals without moments, the gap's dE/d ln V was on average 1.0 eV from the measured one and its dE/dP 7 meV per GPa, though a soft crystal's error per GPa can be many times that."}, "notes": ["The remaining notes are on the crystal's structure and ground state.", "r²SCAN puts Cu's and Ag's filled d levels too high, so such a compound's gap is typically 0.6 to 1.1 eV too narrow, and can close."], "caution": "Some of these results are doubtful; see the notes after them.", "values": {"gap_slope_with_pressure_meV_per_GPa": -12.2, "gap_slope_with_log_volume_eV": 0.59, "least_direct_gap_slope_with_log_volume_eV": 3.59, "hydrostatic_bulk_modulus_GPa": 48.1}, "structure": {"cell": {"a": 8.16, "b": 9.604, "c": 6.309, "beta": 129.42}, "sites": [["Ag", "4b", 0, 0.2435, 0], ["Ba", "2a", 0.4983, 0, 0.4867], ["Si", "2a", 0.0175, 0, 0.5126], ["Se", "2a", 0.6711, 0, 0.1231], ["S", "2a", 0.0391, 0, 0.8673], ["S", "4b", 0.16, 0.1837, 0.5062]], "relaxed_in": "r²SCAN", "starting_structure": "a calculated one from the Open Quantum Materials Database"}, "ground_state": {"method": "r²SCAN", "program": "dft", "energy_above_hull_meV_per_atom": 7, "band_gap_eV": 1.25, "magnetic_order": "none"}, "notes_on_the_results": {"notes": ["With 2% less and more volume (steps of 0.02 in ln V), and the shape and atoms relaxed, the pressure changes by +1.00 and −0.92 GPa, which is a bulk modulus of 48.1 GPa. Each 1% of volume changes a by 0.69%, b by 0.16% and c by 0.35%, and the angles too.", "The r²SCAN gap changes by −12 meV when squeezed and by +12 meV when stretched, so dE/d ln V is 0.59 eV and dE/dP is −12.2 meV per GPa.", "The least direct gap changes by −70 meV when squeezed and by +73 meV when stretched, so its dE/d ln V is 3.59 eV and its dE/dP is −74.5 meV per GPa.", "Its elastic constants didn't settle whether the structure is mechanically stable, and these results are for it with its symmetry kept.", "A slope of under 1 eV in the volume is within the method's error, so even its sign is unsure."]}, "run_times": {"this_property": ["r²SCAN relaxation in a fixed cell, 7 runs (8 atoms, 192 k-points): from 14 s (3 steps) to 22 s (4 steps) on 16 vCPUs (AMD EPYC), summing to 2.1 min.", "r²SCAN single point with band energies, 3 runs (8 atoms, 60 k-points, bands at 60 k-points): 18 to 24 s each on 4 vCPUs (AMD EPYC), summing to 63 s.", "Together these used 37 vCPU-minutes."]}}